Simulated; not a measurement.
{"formula": "LaY2Pt9", "space_group": "R-3m", "property": "optical response and colour of a metal", "method": {"name": "r²SCAN", "program": "dft", "known_error": "In our tests on 21 metals, its reflectance near 633 nm missed the measured one by 4 percentage points in the median, but by 19 to 28 in copper, TiN and AuAl₂, and in an earlier test by 38 in VN."}, "notes": ["The spectrum is that of independent particles, without local fields or spin–orbit coupling. The free electrons' damping isn't calculated, but taken as 0.1 eV. The transitions between bands are smeared by 0.1 eV, and their lifetimes, which would smooth peaks and dips, are left out.", "A reflectance is a flat surface's at normal incidence, and the colour is that of its mirror reflection in daylight. They and ε are means over polarisations. The film is free-standing and has that mean ε, and the sunlight is AM1.5G. The sphere is far smaller than the wavelength, and a value for a range is a mean over photon energy.", "r²SCAN misplaces the f levels of La, so the transitions from or to them are unreliable.", "The lowest plasmon is taken as the first energy at which ε₁ rises through zero with an ε₂ under 2, or under 5 if that zero is sharp."], "values": {"unscreened_plasma_energy_of_free_electrons_eV": 3.13, "least_unscreened_plasma_energy_over_polarisations_eV": 2.6, "polarisation_of_plasmon_and_onset": "across c", "lowest_plasmon_eV": null, "interband_onset_eV": null, "reflectance_percent": {"450 nm": 60, "550 nm": 63, "633 nm": 63, "650 nm": 62}, "permittivity_at_633_nm": {"ε1": -2.6, "ε2": 28}, "interband_ε2": {"0.5 eV": 75, "0.75 eV": 57, "1 eV": 42, "1.25 eV": 42, "1.5 eV": 34, "2 eV": 27, "3 eV": 15, "5 eV": 6.4}, "plasmonic_quality_−ε1/ε2_at_633_nm": 0.1, "colour_CIELAB": {"L*": 83, "a*": -1, "b*": 3, "C*": 3}, "sunlight_absorbed_by_an_opaque_piece_percent": 37, "daylight_through_a_10_nm_film_percent": 17, "width_of_hyperbolic_range_eV": 0.0, "absorption_of_a_small_sphere_in_water_um2_per_um3": {"400 to 700 nm": 12, "700 to 1350 nm": 4.1}, "mean_interband_ε2_from_800_to_2500_nm": 48}, "structure": {"cell": {"a": 5.412, "c": 26.425}, "sites": [["La", "3a", 0, 0, 0], ["Y", "6c", 0, 0, 0.1406], ["Pt", "3b", 0, 0, 0.5], ["Pt", "6c", 0, 0, 0.3329], ["Pt", "18h", 0.1642, 0.8358, 0.2474]], "relaxed_in": "r²SCAN", "starting_structure": "a calculated one from the Alexandria database"}, "ground_state": {"method": "r²SCAN", "program": "dft", "energy_above_hull_meV_per_atom": 13, "magnetic_order": "none"}, "notes_on_the_results": {"notes": ["The free electrons' plasma energy is 3.13 eV (3.4 across c and 2.6 along c). The plasmon is given for light polarised across c, where the crystal conducts best. That polarisation's ε₁ first rises through zero at 1.36 eV, but with an ε₂ of 23 that is too damped to count as a plasmon. That polarisation has no plasmon up to 24 eV.", "For light polarised across c, the ε₂ of the transitions between bands is already over 1 at 0.3 eV, the lowest energy that is looked at, so no onset is given.", "At 633 nm, by axis, ε is 6.5 + 29i across c and −21 + 25i along c. Depending on the polarisation, it reflects 56% across c and 75% along c, a contrast of 18 points by the unrounded values.", "The absorption of a small sphere of it in water has no strong, clear peak between 0.5 and 5 eV, but rises to 76 μm² per μm³ by 5 eV. The sphere's plasmon needs ε₁ near −3.5 and a small ε₂.", "From 1.36 eV to 2.27 eV, ε₁ is negative for one polarisation and positive for another, and that is the widest of several such stretches. But to count as hyperbolic it has to be larger in size than ε₂ in both, and no such range is 0.05 eV wide. Within that stretch it comes nearest at 1.68 eV, where ε is 8.6 + 24i across c and −24 + 45i along c."]}, "run_times": {"this_property": ["r²SCAN single point with independent-particle optics (12 atoms, 256 k-points, 232 bands, k·p interpolation between the k-points): 2.5 min on 4 vCPUs (AMD EPYC)."]}}